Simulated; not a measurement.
{"formula": "Cu2ZnSnSeS3", "space_group": "P1", "property": "point defect", "of": {"defect": "Sb on Sn's site"}, "method": {"name": "HSE06 supercell at one k-point, with the atoms held where r²SCAN left them after a search in PBEsol, and corrected for its size", "program": "VASP 6.6.1, with our DFT code for the band gap and the permittivities, our DFT code for the step to the valence-band top, and pydefect 0.10.1 for the correction", "known_error": "Twenty donors' levels were 0.13 eV from measured ones on average, but the eight deeper than 0.1 eV were 0.3 off and the worst 1.2. Any check of this hybrid's levels against measurement, here or in the notes, used r²SCAN's step from the supercell's highest filled level to the valence-band top. None was repeated with the hybrid's own step, which is used here. That step is calculated in our DFT code, and is taken to be the same in VASP."}, "notes": ["Only the nearest neighbours are listed, so longer bonds may be left out.", "The remaining notes are on the crystal's structure and ground state.", "r²SCAN puts Cu's and Ag's filled d levels too high, so such a compound's gap is typically 0.6 to 1.1 eV too narrow, and can close."], "caution": "Some of these results are doubtful; see the notes after them.", "structure": {"cell": {"a": 5.484, "b": 5.479, "c": 6.722, "alpha": 114.16, "beta": 114.22, "gamma": 89.84}, "sites": [["Cu", "1a", 0, 0, 0], ["Cu", "1a", 0.2061, 0.736, 0.4715], ["Zn", "1a", 0.4732, 0.5179, 0.9916], ["Sn", "1a", 0.7311, 0.2601, 0.4845], ["Se", "1a", 0.5979, 0.1151, 0.7468], ["S", "1a", 0.1143, 0.6496, 0.7428], ["S", "1a", 0.3364, 0.3847, 0.2277], ["S", "1a", 0.8604, 0.8702, 0.2272]], "relaxed_in": "r²SCAN", "starting_structure": "a calculated one from the Materials Project"}, "values": {"host_band_gap_eV": 1.16, "stable_charges": [1, 0, -1], "transition_levels": [{"charges": "+1/0", "above_valence_band_eV": 0.61, "below_conduction_band_eV": 0.55}, {"charges": "0/-1", "above_valence_band_eV": 0.99, "below_conduction_band_eV": 0.17}]}, "ground_state": {"method": "r²SCAN", "program": "our DFT code", "energy_above_hull_meV_per_atom": 13, "magnetic_order": "none"}, "notes_on_the_results": {"notes": ["Charges from +1 to −1 were calculated, in a supercell of 48 atoms whose images lie 10.3 Å apart. There, at one mean-value k-point, away from Γ, VASP relaxed eleven defect structures with PBEsol, and then, with r²SCAN, the best at each charge that the defect held. A relaxation stops, often at its first step in the second functional, once it is predicted to gain under 4 meV more in the first or 8 meV in the second, and that gain is counted. One that runs out of steps may have up to 50 meV left. The size correction (after Kumagai and Oba) uses a static permittivity of 11.3 to 12.0 by axis, from our DFT code's perturbation theory with r²SCAN. That functional gives this crystal a direct gap of only 0.37 eV, so the permittivity is a rough one, from a coarse k-mesh that avoids the points of high symmetry.", "VASP then ran HSE06 on three of the defect's structures and on the perfect cell, with the atoms held. Those are the states that were stable in r²SCAN or might become so, and the hybrid hasn't tested any other charge. The valence-band top is the perfect cell's highest level, moved by HSE06's own step from its k-point to the true top, and the gap of 1.2 eV is HSE06's by our DFT code. These values leave out spin–orbit coupling, which hardly changes the ground state's gap. The step from the perfect cell's highest filled level to the valence-band top is 0.41 eV, by two HSE06 runs in our DFT code on r²SCAN's structures: the perfect supercell at its one k-point, and the crystal's own cell on a k-mesh. Having only one k-point shifts that level, usually downwards through the exact exchange, and counting the step from it cancels that error.", "As the Fermi level rises through the gap, the defect's charge goes from +1 to 0, then −1. (+1/0) lies 0.61 eV above the valence-band top and 0.55 eV below the conduction-band bottom. (0/−1) lies 0.99 eV above the valence-band top and 0.17 eV below the conduction-band bottom.", "Counting from the valence-band top, the study from r²SCAN's energies, in the same gap, has (+1/0) at 0.61 eV; (0/−1) at 1.05 eV.", "At a charge of +1, it has 3 S at 2.47 Å and 1 Se at 2.57 Å, where Sn had 3 S at 2.45 Å and 1 Se at 2.55 Å. At a charge of 0, with one unpaired electron and 73% of the atoms' spin on three S, one Se and one Sb, it has 3 S at 2.57 Å and 1 Se at 2.64 Å, where Sn had 3 S at 2.45 Å and 1 Se at 2.55 Å. At a charge of −1, it has 3 S at 2.64 Å and 1 Se at 2.69 Å, where Sn had 3 S at 2.45 Å and 1 Se at 2.55 Å, and lies 0.3 Å off the site.", "Not every starting structure settled in the search for a distortion that traps an electron at a charge of +1, so a lower state at a charge of 0 may have been missed."]}, "run_times": {"this_property": ["Our DFT code, r²SCAN single point (8 atoms, 72 k-points): 13 s on 4 vCPUs (AMD EPYC).", "Our DFT code, HSE06 single point with band energies (8 atoms, 100 k-points, bands at 2 k-points): 2.4 min on 16 vCPUs (AMD EPYC).", "Our DFT code, r²SCAN single point with band energies (8 atoms, 160 k-points, bands at 4 k-points): 27 s on 4 vCPUs (AMD EPYC).", "Our DFT code, r²SCAN DFPT permittivity and Born charges with their ground state (8 atoms, 4×4×4 k-mesh): 95 s on 16 vCPUs (AMD EPYC).", "Our DFT code, r²SCAN DFPT Γ-point phonons with their ground state (8 atoms, 4×4×4 k-mesh): 40 s on 16 vCPUs (AMD EPYC).", "pydefect, finite-size charge corrections, 18 runs: 2 to 3 s each on 4 vCPUs, summing to 44 s.", "Our DFT code, HSE06 single point of the perfect supercell for the step to the valence-band top (48 atoms, 1 k-point): 9 s on 16 vCPUs (Intel Xeon).", "Our DFT code, HSE06 single point with band edges for the step to the valence-band top (8 atoms, 125 k-points): 12 s on 16 vCPUs (Intel Xeon).", "Its runs, timed or not, include those on the perfect crystal, and the semilocal search for the defect's structures."]}}